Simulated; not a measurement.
{"formula": "BaCuSi2P3", "space_group": "P2_1/m", "property": "point defect", "of": {"defect": "Cu vacancy"}, "method": {"name": "HSE06 supercell at one k-point, with the atoms held where r²SCAN left them after a search in PBEsol, and corrected for its size", "program": "VASP 6.6.1, with our DFT code for the band gap and the permittivities, and pydefect 0.10.1 for the correction", "known_error": "This sort of defect wasn't checked systematically, but donors' levels deeper than 0.1 eV were 0.3 eV from measured ones on average, and anion vacancies' 0.5 eV."}, "notes": ["Charges from +3 to −1 were calculated, in a supercell of 56 atoms whose images lie 9.5 Å apart. There, at one mean-value k-point, away from Γ, VASP relaxed ten defect structures with PBEsol, and then, with r²SCAN, the best at each charge that the defect held. A relaxation stops, often at its first step in the second functional, once it is predicted to gain under 4 meV more in the first or 8 meV in the second, and that gain is counted. One that runs out of steps may have up to 50 meV left. The size correction (after Kumagai and Oba) uses a static permittivity of 13.0 to 17.2 by axis.", "A shallow level's depth isn't the hybrid's own, since the model takes its mass and permittivity from the study in r²SCAN."], "values": {"host_band_gap_eV": 1.14, "stable_charges": [0, -1], "transition_levels": [{"charges": "0/-1", "above_valence_band_eV": 0.03, "below_conduction_band_eV": 1.1, "kind": "shallow acceptor"}]}, "structure": {"cell": {"a": 4.56, "b": 10.198, "c": 6.97, "beta": 109.24}, "sites": [["Ba", "2e", 0.2207, 0.25, 0.0088], ["Cu", "2e", 0.4138, 0.25, 0.5973], ["Si", "4f", 0.231, 0.559, 0.5274], ["P", "2e", 0.9147, 0.25, 0.3685], ["P", "4f", 0.3785, 0.5539, 0.2467]], "relaxed_in": "r²SCAN", "starting_structure": "a calculated one from the Open Quantum Materials Database"}, "ground_state": {"method": "r²SCAN", "program": "our DFT code", "energy_above_hull_meV_per_atom": 8, "magnetic_order": "none"}, "notes_on_the_results": {"notes": ["VASP then ran HSE06 on two of the defect's structures and on the perfect cell, with the atoms held. Those are the states that were stable in r²SCAN or might become so, and the hybrid hasn't tested any other charge. The valence-band top is the perfect cell's highest level, moved by r²SCAN's step from its k-point to the true top, and the gap of 1.1 eV is HSE06's by our DFT code.", "As the Fermi level rises through the gap, the defect's charge goes from 0 to −1. (0/−1) is shallow: no deeper state of its hole was found, and a hydrogen-like model with a calculated band mass of 0.57 free-electron masses binds it by roughly 0.033 eV. No positive state was found to be stable in the gap.", "Counting from the valence-band top, the study from r²SCAN's energies, in the same gap, has (0/−1) shallow, about 0.033 eV from the valence-band top by a hydrogen-like model.", "At a charge of −1, its 3 nearest P (at first 2.32 Å away) move about 0.1 Å outwards.", "The remaining notes are on the crystal's structure and ground state.", "At its size, the gap in r²SCAN is typically 20 to 40% too narrow, by our tests, and can be under half the real one."]}, "run_times": {"this_property": ["Our DFT code, r²SCAN single point (14 atoms, 40 k-points): 11 s on 4 vCPUs (AMD EPYC).", "Our DFT code, HSE06 single point with band energies (14 atoms, 48 k-points, bands at 2 k-points): 2.7 min on 16 vCPUs (AMD EPYC).", "Our DFT code, r²SCAN single point with band energies (14 atoms, 81 k-points, bands at 4 k-points): 10 s on 4 vCPUs (AMD EPYC).", "Our DFT code, r²SCAN DFPT Γ-point phonons, permittivity and Born charges with their ground state (14 atoms, 90 k-points, further k-points of its own for the field's response): 2.5 min on 16 vCPUs (AMD EPYC).", "pydefect, finite-size charge corrections, 11 runs: 2 to 4 s each on 4 vCPUs, summing to 29 s.", "Its runs, timed or not, include those on the perfect crystal, and the semilocal search for the defect's structures."]}}